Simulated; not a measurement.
{"formula": "Hf3Rh2Pd", "space_group": "P4/mmm", "property": "plasma frequency and Fermi velocity", "method": {"name": "r²SCAN", "program": "The DFT code and BoltzTraP2 26.3.1", "known_error": "In our tests on 28 metals, its plasma frequencies missed the measured ones by 13% in the median and were mostly too high, most of all in the magnets Fe and FeSn, at 1.7 and 2.6 times the measured."}, "notes": ["BoltzTraP2 interpolated the bands from 1125 irreducible k-points. The sums over the Fermi surface are at 300 K, without spin–orbit coupling. The plasma frequency is Drude's, unscreened. All electrons are taken to have one mean free path λ, which isn't calculated. Correlations that make electrons heavier are left out."], "structure": {"cell": {"a": 3.235, "c": 10.052}, "sites": [["Hf", "1a", 0, 0, 0], ["Hf", "2g", 0, 0, 0.3268], ["Rh", "2h", 0.5, 0.5, 0.1616], ["Pd", "1d", 0.5, 0.5, 0.5]], "relaxed_in": "r²SCAN", "starting_structure": "a calculated one from the Alexandria database"}, "values": {"plasma_frequency_eV": 5.61, "rms_fermi_velocity_1e5_m_per_s": 5.18, "resistivity_times_mean_free_path_1e-16_ohm_m2": 8.53, "lowest_plasma_frequency_eV": 4.1, "highest_plasma_frequency_eV": 6.23, "resistivity_times_mean_free_path_along_best_axis_1e-16_ohm_m2": 7.05, "resistivity_times_mean_free_path_along_worst_axis_1e-16_ohm_m2": 14.6}, "ground_state": {"method": "r²SCAN", "program": "dft", "energy_above_hull_meV_per_atom": 73, "magnetic_order": "none"}, "notes_on_the_results": {"notes": ["The plasma frequency is 6.23 eV in the ab plane and 4.10 along c, with a root mean square of 5.61. On their own k-mesh, these sums have 0.78 states per eV and atom at the Fermi level.", "The resistivity times λ is 7.05 × 10⁻¹⁶ Ω m² in the ab plane and 14.6 along c, with a harmonic mean of 8.53."]}, "run_times": {"this_property": ["r²SCAN single point with band energies, 5 runs (6 atoms, 432 k-points): from 14 s (bands at 84 k-points) to 37 s (bands at 320 k-points) on 4 vCPUs (AMD EPYC), summing to 2.3 min.", "r²SCAN single point with band energies, 2 runs (6 atoms, 432 k-points): 12 s (bands at 462 k-points) and 21 s (bands at 1,125 k-points) on 16 vCPUs (AMD EPYC).", "BoltzTraP2, band interpolation and Boltzmann transport, 4 runs (6 atoms, 6 bands): from 8 s (84 irreducible k-points) to 16 s (1,125 irreducible k-points) on 4 vCPUs (AMD EPYC), summing to 41 s.", "Together these used 21 vCPU-minutes."]}}